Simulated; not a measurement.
{"formula": "Ba3CuIn", "space_group": "C2/m", "property": "electric field gradients and quadrupole couplings", "method": {"name": "r²SCAN", "program": "dft", "known_error": "In our tests on 74 crystals, none a known magnet or with a U, 83 quadrupole couplings lay typically 10% from the measured ones, but small ones can be far off, and in four salts with nearly degenerate d orbitals Fe's Mössbauer splittings were mostly 1.6 to 3 times too large."}, "notes": ["The gradients are for atoms at rest. Vzz is the tensor's principal value of largest size. A coupling is the size of eQVzz/h, for the isotope's tabulated quadrupole moment Q (Stone, IAEA, INDC(NDS)-0833, 2021). A site's number counts its element's sites in the structure's order.", "Spin–orbit coupling is left out, which can move the gradients at and beside In. In our tests it moved some heavy elements' by next to nothing, and Bi's in Bi₂Se₃ by over half.", "The gradients are those of the magnetic state, whose order, uneven filling of the orbitals or slight distortion can give a site a gradient or an asymmetry that the structure's symmetry forbids. Where it makes a site's atoms differ, the largest is given. An NQR line leaves out the hyperfine field of that order, which would split it.", "The remaining notes are on the crystal's structure and ground state.", "r²SCAN can give a metal moments that are too large, or that the real one lacks, and can choose the wrong order."], "caution": "Some of these results are doubtful; see the notes after them.", "values": {"sites": {"Ba1": {"Vzz_1e21_V_per_m2": null}, "Ba2": {"Vzz_1e21_V_per_m2": null}, "Ba3": {"Vzz_1e21_V_per_m2": null}, "Cu": {"Vzz_1e21_V_per_m2": -4.29, "asymmetry": 0.95, "Vzz_axis": "along b", "isotope": "63Cu", "quadrupole_coupling_size_MHz": 22.8, "highest_NQR_line_MHz": 13.0}, "In": {"Vzz_1e21_V_per_m2": null}}}, "structure": {"cell": {"a": 19.42, "b": 4.447, "c": 10, "beta": 92.49}, "sites": [["Ba", "4i", 0.0392, 0, 0.3271], ["Ba", "4i", 0.2498, 0, 0.6987], ["Ba", "4i", 0.3911, 0, 0.0527], ["Cu", "4i", 0.2302, 0, 0.032], ["In", "4i", 0.3896, 0, 0.4164]], "relaxed_in": "r²SCAN", "starting_structure": "a calculated one from the Alexandria database"}, "ground_state": {"method": "r²SCAN", "program": "dft", "energy_above_hull_meV_per_atom": 85, "magnetic_order": "ferromagnetic"}, "notes_on_the_results": {"notes": ["In 10²¹ V/m², Vzz comes out as +6.58 (asymmetry 0.16) at Ba1, −2.61 (asymmetry 0.29) at Ba2, +2.76 (asymmetry 0.39) at Ba3 and +9.84 (asymmetry 0.60) at In. That isn't given as a value, since it changes much with the k-points.", "By Löwdin's projections, Cu's d orbitals hold 9.79 electrons, and dxy + dx²−y² − (dxz + dyz)/2 − dz² is +0.01, with z along the axis of Vzz. These counts move charge from anions to cations, so they compare only between sites with like neighbours, and to about 0.03 electron. A positive imbalance makes Vzz more positive, but uneven p orbitals, which aren't counted, often outweigh it.", "Where the asymmetry is near 1, Vzz's sign and axis say little."]}, "run_times": {"this_property": ["r²SCAN single point with electric field gradients, with its SCF unconverged, 2 runs (10 atoms, 1,080 k-points, spin-polarised): 15 to 28 min each on 16 vCPUs (AMD EPYC).", "r²SCAN single point with electric field gradients (10 atoms, 1,080 k-points, spin-polarised): 77 min on 32 vCPUs (AMD EPYC).", "r²SCAN single point with electric field gradients (10 atoms, 540 k-points, spin-polarised): 8.8 min on 16 vCPUs (AMD EPYC).", "r²SCAN single point (10 atoms, 240 k-points, spin-polarised): 10 min on 16 vCPUs (AMD EPYC).", "Together these used 58 vCPU-hours."]}}